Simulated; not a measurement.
{"formula": "Zr5Sb3P", "space_group": "P6_3/mcm", "property": "surface energy and work function", "of": {"face": "(1 0 -1 0)", "termination": "Sb, with Zr at 0.49 Å beneath it as cut"}, "method": {"name": "r²SCAN on a slab", "program": "dft", "known_error": "In our r²SCAN tests, work functions were 0.2 eV too low on average and up to 0.7 (37 faces of 16 crystals), and five elements' mean surface energies within 21% of measurement; compounds' are untested."}, "notes": ["The surface stress is rough: in our test on one face of a metal, it went from 0.8 to 1.9 N/m with the mesh and the thickness.", "The cut breaks 23.4 Zr–Sb (2.98 to 3.01 Å) and 15.6 Zr–Zr (3.58 Å) bonds per nm², for the two new faces together.", "The slab is bare and stoichiometric. A learned potential (PET-OMat) chose its cut and starting positions, from which r²SCAN relaxed it. A reconstruction may have been missed, and no other thickness was tried.", "The values leave out spin–orbit coupling."], "structure": {"cell": {"a": 8.521, "c": 6.012}, "sites": [["Zr", "4d", "1/3", "2/3", 0], ["Zr", "6g", 0.2505, 0, 0.25], ["Sb", "6g", 0.6004, 0, 0.25], ["P", "2b", 0, 0, 0]], "relaxed_in": "r²SCAN", "starting_structure": "a calculated one from the Materials Project", "slab": {"atoms": 36, "thickness_A": 14.8, "surface_cell": {"a": 6.01, "b": 8.52, "gamma": 90.0}}}, "values": {"surface_energy_J_per_m2": 1.21, "work_function_eV": 4.23, "tensile_surface_stress_averaged_over_directions_N_per_m": 2.8, "outer_atoms_move_out_from_slab_middle_A": {"Sb": 0.12}}, "ground_state": {"method": "r²SCAN", "program": "dft", "energy_above_hull_meV_per_atom": 19, "magnetic_order": "none"}, "run_times": {"this_property": ["The learned potential PET-OMat, first guess at the structure, which DFT may not use (18 atoms): 11 s on 4 vCPUs (Intel Xeon).", "The learned potential PET-OMat, screening and relaxations of candidate slabs, 4 runs (at most 112 atoms): from 38 s (1 face) to 4.4 min (11 faces) on 16 vCPUs, summing to 6.8 min.", "r²SCAN relaxation in a fixed cell, 6 runs (cell with vacuum): from 42 s (36 atoms, 30 k-points, 4 steps) to 7.8 min (108 atoms, 12 k-points, 6 steps) on 16 vCPUs (Intel Xeon), summing to 19 min.", "r²SCAN single point, 9 runs: from 11 s (18 atoms, 539 k-points) to 5.0 min (54 atoms, 42 k-points, cell with vacuum) on 16 vCPUs, summing to 15 min.", "r²SCAN single point, 2 runs: 2.5 min (36 atoms, 308 k-points) and 2.6 min (18 atoms, 567 k-points) on 4 vCPUs.", "Together these used 11 vCPU-hours.", "These runs were for 6 cuts of its faces together."]}}